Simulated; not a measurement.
{"material": "amorphous SiO₂/largely crystalline HfO₂ with an oxide layer of 75% Ac and 25% Pm", "family": "dipole layers between amorphous silica and largely crystalline hafnia", "design": {"dopant": "Ac", "codopant": "Pm", "share": 25}, "added_cations_1e14_per_cm2": {"Ac": 5.44, "Pm": 1.81}, "method": "Learned potentials made this structure. NEP89 quenched the two films, and PET-MAD relaxed them, and then, with every mass set to 25 u, melted the middle of the stack at 5000 K, held it at 3200 K for 4.5 ps, cooled it to 1400 K in 9 ps and then to 100 K, and relaxed it. r²SCAN in our DFT code at 500 eV (PAW, Γ point, dipole correction) then relaxed it for up to 12 steps, towards 0.12 eV/Å. Atoms tagged 0 stayed where the potentials put them, and those tagged 2 moved as one body. The undoped stacks' and crystalline oxides' values were calculated beforehand in our DFT code, with the same PAW files. A threshold shift is the vacuum step of a blank, which is the same stack with a layer of HfO₂, less this stack's. The learned potential is poor for open 4f shells, so it melted La in place of Pm, and only the DFT relaxation tells the two apart. There Pm is trivalent, with its 4f electrons held in the core, so their levels are left out of the gap.", "check_against_measurements": "This method missed its check: for six elements, differences between mean shifts were 0.32 V off, where 0.25 was allowed and predicting no change gives 0.44. That supports a large change's direction, and not its size. The other quantities are unchecked. No measured shift was compared for Ac. No measured shift was compared for Pm.", "limits": "There is no silicon channel, gate metal or fixed charge, and the layer was put at the interface by hand. The potentials have no explicit long-range electrostatics. PET-MAD's energies favour large dipoles more than r²SCAN's do, so it probably exaggerates differences between layers. The slab's free faces can set its gap. The melt's height is fixed by an assumed volume for each oxide, which the added thickness mostly repeats.", "note": "This is one small glass. Its step scatters from glass to glass by 0.6 to 1.2 V, depending on the layer, so only the mean of many is a prediction. A state's shares are as our DFT code divides it among the atoms, and another division would give other shares.", "caution": "Some of these results are doubtful; see the notes after them.", "zero_of_the_shifts": "The blank only adds HfO₂ to HfO₂, which should shift nothing, yet its vacuum step lies 0.26 ± 0.05 V from that of the stack with no layer, for an unknown cause. So the zero of these shifts is unsure by about that much, and those from the blank were mostly more negative than the measured ones.", "threshold_shift_of_all_cells_V": {"mean": -0.536, "standard_error": 0.059, "cells": 127, "mean_from_the_stack_with_no_layer": -0.267}, "r2SCAN": {"vacuum_step_hafnia_less_silica_eV": -0.481, "slab_gap_eV": 3.987, "highest_filled_state_shares": {"O": 0.91, "Si": 0.0, "Hf": 0.02, "Ac": 0.06, "Pm": 0.01}, "lowest_empty_state_shares": {"O": 0.65, "Si": 0.14, "Hf": 0.03, "Ac": 0.1, "Pm": 0.09}, "threshold_shift_V": -1.38, "largest_force_left_eV_per_angstrom": 0.103, "dopants": {"Ac": {"effective_coordination_number": 6.2, "oxygen_bond_angstrom": 2.57, "share_of_its_oxygens_on_Si": 0.19, "share_of_its_oxygens_on_Hf": 0.77}, "Pm": {"effective_coordination_number": 4.38, "oxygen_bond_angstrom": 2.313, "share_of_its_oxygens_on_Si": 0.56, "share_of_its_oxygens_on_Hf": 0.44}}, "Si_O_Si_bridges": 44, "oxygens_on_one_Si": 8, "O_O_bonds": 0}, "structure_from_the_learned_potentials": {"cell_angstrom": [10.5, 10.5, 30.0], "elements": "O O O O Si O Si O O O O O Si O O Si Si Si O Si Si O O O Si O Si O O Si O O O Si O O O O O Si Si O O Si O O O O O Si Si O O O O O O Si Si O Si O O O Si Si O O Si O O Si O Hf Hf O O O O O O O O O O O O Hf O O Hf Hf O O O Hf Hf O O Hf O Hf Hf O Hf Hf Hf Hf O O Hf O Hf O O O O O O O O O O Hf O O O O Hf Hf Hf Hf O O O O Hf O Hf O O Hf O O Ac O Ac Pm Ac O O Ac O O O Ac Ac O O O O O O Pm", "tags": "01001111001000010100011011110001001000001110110010001011111100011010110121211222221112211222122211121112112111222212111121112122211212222221211111111111111111111111", "positions_angstrom": [[7.958, 3.794, 7.757], [6.043, 8.46, 10.129], [5.118, 6.359, 5.457], [9.864, 5.05, 6.206], [2.905, 9.663, 9.651], [0.93, 2.888, 9.991], [4.427, 3.689, 10.463], [7.452, 9.044, 12.077], [9.252, 0.925, 7.908], [0.346, 1.408, 5.775], [8.277, 4.936, 14.34], [6.62, 9.999, 7.771], [1.799, 3.466, 8.719], [5.679, 4.941, 7.546], [5.818, 0.955, 5.598], [0.448, 7.135, 12.295], [1.825, 1.175, 6.453], [6.965, 7.71, 11.202], [1.164, 7.209, 6.664], [4.845, 2.131, 6.148], [5.746, 4.946, 5.913], [4.238, 4.92, 11.579], [5.941, 3.691, 9.824], [1.703, 10.051, 6.458], [0.861, 1.363, 10.649], [3.904, 7.525, 12.977], [8.657, 6.508, 14.454], [7.31, 7.363, 14.673], [5.318, 7.782, 7.786], [0.31, 5.913, 7.238], [3.46, 8.271, 6.112], [4.037, 2.266, 11.226], [8.858, 8.914, 8.937], [5.643, 9.071, 8.72], [1.411, 8.394, 12.82], [2.117, 8.838, 8.537], [7.311, 4.863, 5.448], [4.976, 3.59, 5.396], [1.847, 2.175, 7.741], [2.095, 8.552, 6.938], [9.399, 7.475, 9.564], [9.485, 6.653, 15.881], [0.784, 1.724, 12.225], [9.296, 1.217, 6.279], [9.597, 7.126, 13.234], [3.264, 3.864, 9.34], [4.357, 10.012, 9.038], [9.771, 6.56, 8.263], [8.111, 6.909, 10.401], [6.4, 3.652, 8.23], [5.002, 7.804, 6.186], [8.697, 2.614, 5.702], [0.052, 7.511, 10.719], [8.28, 0.032, 5.729], [10.124, 0.421, 10.232], [8.33, 0.962, 12.615], [3.098, 8.619, 10.85], [8.93, 0.029, 9.213], [7.335, 0.17, 11.673], [1.239, 5.742, 12.452], [6.719, 10.214, 6.133], [3.318, 1.574, 5.875], [5.481, 2.404, 7.658], [3.482, 10.302, 12.778], [4.352, 1.216, 12.506], [8.514, 4.124, 6.26], [2.166, 0.503, 10.175], [6.064, 8.851, 5.509], [4.725, 6.115, 12.687], [6.159, 6.641, 12.102], [1.253, 4.799, 7.97], [2.955, 8.756, 12.445], [6.429, 2.407, 22.78], [9.137, 9.537, 20.422], [7.894, 2.404, 24.172], [10.438, 0.747, 20.898], [1.441, 4.482, 17.151], [1.176, 5.907, 22.783], [1.176, 9.412, 22.78], [1.179, 2.41, 22.79], [9.152, 9.42, 22.582], [3.94, 7.661, 24.539], [10.443, 2.386, 18.761], [2.392, 2.699, 19.511], [2.551, 8.683, 15.588], [6.746, 4.152, 24.602], [3.903, 9.421, 22.583], [1.278, 0.824, 19.222], [7.936, 2.833, 18.478], [3.938, 4.159, 24.549], [5.316, 7.655, 23.073], [7.898, 5.904, 24.171], [4.688, 9.65, 18.522], [1.501, 7.66, 24.592], [9.154, 2.408, 22.59], [5.31, 0.657, 23.072], [6.426, 4.137, 18.937], [2.044, 0.218, 17.473], [5.223, 7.679, 20.945], [0.06, 0.66, 23.074], [5.267, 0.639, 20.953], [3.757, 9.843, 16.705], [4.193, 9.423, 20.453], [6.751, 7.655, 24.598], [4.049, 6.118, 20.355], [9.773, 1.628, 13.881], [7.898, 9.409, 24.169], [4.099, 2.243, 20.436], [2.129, 5.606, 19.978], [7.981, 0.712, 20.276], [2.648, 5.907, 24.169], [6.426, 9.406, 22.783], [2.647, 2.408, 24.177], [9.186, 4.159, 24.546], [4.9, 4.221, 20.779], [1.494, 0.657, 24.601], [5.222, 2.468, 18.805], [2.765, 7.986, 20.242], [10.001, 7.584, 20.904], [4.68, 5.901, 18.483], [9.185, 0.656, 24.547], [0.221, 9.403, 19.064], [6.635, 4.602, 16.921], [8.887, 5.66, 20.526], [6.743, 0.657, 24.598], [7.843, 9.571, 16.424], [3.936, 0.66, 24.545], [1.498, 4.161, 24.604], [0.063, 7.66, 23.07], [8.994, 2.422, 20.336], [1.04, 7.386, 19.462], [0.062, 4.157, 23.078], [7.34, 5.984, 19.334], [9.153, 5.91, 22.586], [9.19, 7.661, 24.539], [3.906, 5.905, 22.586], [2.647, 9.412, 24.167], [3.903, 2.412, 22.591], [5.31, 4.154, 23.077], [10.138, 5.78, 18.921], [6.427, 5.903, 22.787], [1.11, 4.161, 19.045], [2.806, 0.435, 20.411], [10.317, 4.104, 20.886], [7.04, 7.304, 17.383], [5.187, 0.495, 15.976], [9.612, 4.066, 16.4], [2.011, 3.68, 12.973], [0.202, 8.991, 16.302], [7.862, 8.851, 19.123], [4.653, 5.335, 14.096], [3.298, 6.446, 16.35], [10.404, 0.102, 14.729], [5.047, 8.19, 16.255], [8.341, 2.274, 15.181], [6.278, 3.507, 14.87], [6.81, 0.56, 18.139], [4.213, 2.241, 13.725], [7.711, 3.963, 20.706], [0.434, 3.229, 14.465], [1.56, 7.381, 17.615], [5.849, 0.606, 12.21], [7.585, 0.412, 10.092], [6.55, 9.51, 14.664]]}, "structure_after_r2SCAN": {"cell_angstrom": [10.5, 10.5, 30.0], "elements": "O O O O Si O Si O O O O O Si O O Si Si Si O Si Si O O O Si O Si O O Si O O O Si O O O O O Si Si O O Si O O O O O Si Si O O O O O O Si Si O Si O O O Si Si O O Si O O Si O Hf Hf O O O O O O O O O O O O Hf O O Hf Hf O O O Hf Hf O O Hf O Hf Hf O Hf Hf Hf Hf O O Hf O Hf O O O O O O O O O O Hf O O O O Hf Hf Hf Hf O O O O Hf O Hf O O Hf O O Ac O Ac Pm Ac O O Ac O O O Ac Ac O O O O O O Pm", "tags": "01001111001000010100011011110001001000001110110010001011111100011010110121211222221112211222122211121112112111222212111121112122211212222221211111111111111111111111", "positions_angstrom": [[7.958, 3.794, 7.757], [6.112, 8.463, 10.101], [5.118, 6.359, 5.457], [9.864, 5.05, 6.206], [2.918, 9.633, 9.679], [0.888, 2.882, 9.924], [4.455, 3.64, 10.421], [7.524, 9.047, 12.028], [9.252, 0.925, 7.908], [0.346, 1.408, 5.775], [8.6, 4.779, 14.146], [6.62, 9.999, 7.771], [1.799, 3.466, 8.719], [5.679, 4.941, 7.546], [5.818, 0.955, 5.598], [0.665, 7.039, 12.168], [1.825, 1.175, 6.453], [7.052, 7.708, 11.16], [1.164, 7.209, 6.664], [4.845, 2.131, 6.148], [5.746, 4.946, 5.913], [4.294, 4.891, 11.487], [5.98, 3.664, 9.811], [1.703, 10.051, 6.458], [0.928, 1.379, 10.615], [4.038, 7.404, 12.908], [8.938, 6.361, 14.277], [7.611, 7.241, 14.497], [5.318, 7.782, 7.786], [0.31, 5.913, 7.238], [3.46, 8.271, 6.112], [4.099, 2.233, 11.192], [8.858, 8.914, 8.937], [5.643, 9.071, 8.72], [1.55, 8.295, 12.856], [2.117, 8.838, 8.537], [7.311, 4.863, 5.448], [4.976, 3.59, 5.396], [1.847, 2.175, 7.741], [2.095, 8.552, 6.938], [9.486, 7.496, 9.564], [9.85, 6.584, 15.646], [0.945, 1.797, 12.165], [9.296, 1.217, 6.279], [9.778, 7.0, 13.01], [3.284, 3.82, 9.305], [4.357, 10.012, 9.038], [9.771, 6.56, 8.263], [8.224, 6.917, 10.402], [6.4, 3.652, 8.23], [5.002, 7.804, 6.186], [8.697, 2.614, 5.702], [0.225, 7.518, 10.617], [8.28, 0.032, 5.729], [10.199, 0.405, 10.227], [8.463, 0.828, 12.757], [3.121, 8.584, 10.864], [8.984, 0.03, 9.23], [7.441, 0.202, 11.704], [1.488, 5.668, 12.276], [6.719, 10.214, 6.133], [3.318, 1.574, 5.875], [5.481, 2.404, 7.658], [3.636, 10.256, 12.683], [4.436, 1.192, 12.494], [8.514, 4.124, 6.26], [2.216, 0.512, 10.133], [6.064, 8.851, 5.509], [4.87, 6.027, 12.582], [6.27, 6.576, 11.977], [1.253, 4.799, 7.97], [3.101, 8.696, 12.494], [7.359, 2.489, 22.496], [10.025, 9.626, 20.133], [8.824, 2.487, 23.889], [11.357, 0.841, 20.637], [2.33, 4.609, 16.822], [2.106, 5.99, 22.5], [2.106, 9.494, 22.496], [2.109, 2.493, 22.506], [10.082, 9.503, 22.298], [4.87, 7.743, 24.255], [11.322, 2.496, 18.478], [3.29, 2.791, 19.205], [3.258, 8.878, 15.193], [7.676, 4.235, 24.318], [4.833, 9.504, 22.3], [2.157, 0.937, 18.941], [8.816, 2.97, 18.306], [4.868, 4.241, 24.266], [6.246, 7.738, 22.79], [8.828, 5.986, 23.888], [5.548, 9.815, 18.193], [2.431, 7.742, 24.308], [10.084, 2.49, 22.307], [6.24, 0.74, 22.788], [7.267, 4.239, 18.791], [2.853, 0.335, 17.2], [6.114, 7.776, 20.663], [0.99, 0.742, 22.791], [6.172, 0.719, 20.675], [4.5, 9.99, 16.359], [5.11, 9.524, 20.12], [7.681, 7.737, 24.314], [4.891, 6.23, 20.095], [10.056, 1.661, 13.869], [8.828, 9.491, 23.885], [4.975, 2.306, 20.147], [2.996, 5.712, 19.662], [8.909, 0.811, 19.97], [3.578, 5.99, 23.885], [7.356, 9.489, 22.5], [3.577, 2.491, 23.894], [10.116, 4.241, 24.262], [5.793, 4.304, 20.511], [2.424, 0.74, 24.317], [6.097, 2.544, 18.527], [3.67, 8.086, 19.898], [10.925, 7.659, 20.628], [5.554, 6.004, 18.261], [10.115, 0.739, 24.263], [1.082, 9.502, 18.782], [7.393, 4.635, 16.767], [9.813, 5.736, 20.259], [7.673, 0.74, 24.314], [8.645, 9.538, 16.114], [4.866, 0.742, 24.262], [2.428, 4.244, 24.32], [0.993, 7.742, 22.786], [9.904, 2.52, 20.094], [1.919, 7.488, 19.153], [0.992, 4.239, 22.794], [8.24, 6.051, 19.124], [10.083, 5.992, 22.302], [10.12, 7.744, 24.256], [4.836, 5.987, 22.302], [3.577, 9.494, 23.884], [4.833, 2.494, 22.308], [6.24, 4.236, 22.793], [11.019, 5.835, 18.629], [7.357, 5.985, 22.503], [2.01, 4.249, 18.691], [3.709, 0.523, 20.11], [11.25, 4.188, 20.618], [7.682, 7.395, 17.23], [5.925, 0.65, 15.581], [10.084, 4.158, 16.349], [2.279, 3.635, 12.986], [0.877, 8.986, 15.968], [8.734, 8.95, 18.87], [4.912, 5.196, 13.96], [4.046, 6.508, 16.043], [10.988, 0.252, 14.58], [5.718, 8.356, 15.986], [8.738, 2.159, 15.338], [6.667, 3.341, 14.883], [7.733, 0.69, 17.788], [4.179, 2.222, 13.682], [8.624, 4.056, 20.531], [0.714, 3.233, 14.408], [2.332, 7.506, 17.291], [5.98, 0.703, 12.212], [7.676, 0.476, 10.126], [7.228, 9.474, 14.504]]}, "notes_on_the_results": {"known_limit": "Where our DFT code holds a lanthanide's 4f shell in the core, it uses pslibrary's PAW files with an added f projector. That projector was set by agreement with VASP, so a repeat in VASP isn't wholly independent. "}, "run_times": ["melt and quench of 2 cells with the learned potential PET-MAD, 64 runs (164 atoms): 2,032 to 6,404 s each on 4 vCPUs (AMD EPYC, Intel Xeon).", "r²SCAN relaxation in our DFT code, 127 runs (164 atoms): 385 to 2,608 s each on 16 vCPUs (AMD EPYC, Intel Xeon).", "HSE06 single point in our DFT code, 4 runs (164 atoms): 927 to 1,540 s each on 16 vCPUs (AMD EPYC)."]}